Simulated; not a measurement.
{"formula": "C18H17IO3", "space_group": "P2_1", "property": "Bader charges", "method": {"name": "r²SCAN+rVV10, with Bader's analysis of the density", "program": "our DFT code", "known_error": "In our tests on over 100 crystals, our DFT code's and VASP's mean charges of an element differed by 0.01 e in the median, and by about 0.3 e at most, in perchlorates, where our DFT code's match a calculation with all the electrons."}, "notes": ["Sites are numbered by element in the order of the structure's list, and are given only where an element's atoms differ by 0.05 e or more.", "A Bader charge is not an oxidation state: in a salt it's usually smaller, and in an alloy it also counts how the atoms share the space.", "Our own script averages the atoms' charges, and gives any maximum of the density on a bond between two like atoms of a non-metal or metalloid to those atoms.", "The values leave out spin–orbit coupling."], "caution": "The crystal's structure or ground state is in some doubt; see the notes after the results.", "values": {"mean_charges_e": {"C": 0.12, "H": 0.08, "O": -1.2, "I": 0.06}, "charges_of_unlike_sites_e": {"C1": -0.04, "C2": -0.05, "C3": 0.01, "C4": -0.03, "C5": -0.04, "C6": -0.04, "C7": 0.02, "C8": 0.98, "C9": 0.05, "C10": -0.04, "C11": -0.05, "C12": 0.04, "C13": -0.01, "C14": 0.6, "C15": 0.47, "C16": -0.25, "C17": 0.02, "C18": 0.55, "H1": 0.04, "H2": 0.02, "H3": 0.08, "H4": 0.02, "H5": 0.04, "H6": 0.03, "H7": 0.04, "H8": 0.06, "H9": 0.02, "H10": 0.04, "H11": 0.06, "H12": 0.05, "H13": 0.65, "H14": 0.04, "H15": 0.03, "H16": 0.06, "H17": 0.05, "O1": -1.21, "O2": -1.23, "O3": -1.16}, "mean_basin_volumes_Å3": {"C": 9.5, "H": 6.3, "O": 15.6, "I": 47.9}}, "structure": {"cell": {"a": 9.571, "b": 6.902, "c": 11.591, "beta": 92.21}, "sites": [["C", "2a", 0.0096, 0.005, 0.1281], ["C", "2a", 0.0172, 0.3462, 0.8011], ["C", "2a", 0.0349, 0.5048, 0.2655], ["C", "2a", 0.0625, 0.6761, 0.1905], ["C", "2a", 0.0596, 0.2351, 0.5338], ["C", "2a", 0.1157, 0.9983, 0.0506], ["C", "2a", 0.1149, 0, 0.6945], ["C", "2a", 0.1285, 0.3661, 0.7166], ["C", "2a", 0.1582, 0.1929, 0.6392], ["C", "2a", 0.1695, 0.6721, 0.1122], ["C", "2a", 0.1966, 0.831, 0.0432], ["C", "2a", 0.3105, 0.186, 0.6057], ["C", "2a", 0.3423, 0.1736, 0.4886], ["C", "2a", 0.4098, 0.6594, 0.4672], ["C", "2a", 0.4049, 0.1671, 0.2537], ["C", "2a", 0.4249, 0.1863, 0.6839], ["C", "2a", 0.4379, 0.6727, 0.3511], ["C", "2a", 0.4778, 0.1631, 0.4514], ["H", "2a", 0.0476, 0.7574, 0.4405], ["H", "2a", 0.0587, 0.3715, 0.2192], ["H", "2a", 0.0561, 0.6317, 0.8649], ["H", "2a", 0.0579, 0.1139, 0.4733], ["H", "2a", 0.1093, 0.5099, 0.34], ["H", "2a", 0.0942, 0.3651, 0.4902], ["H", "2a", 0.128, 0.8845, 0.6317], ["H", "2a", 0.135, 0.1214, -0.0047], ["H", "2a", 0.1859, 0.9663, 0.768], ["H", "2a", 0.2311, 0.541, 0.1039], ["H", "2a", 0.2799, 0.8241, 0.9825], ["H", "2a", 0.2578, 0.1752, 0.4243], ["H", "2a", 0.2702, 0.6053, 0.5798], ["H", "2a", 0.3352, 0.0418, 0.2589], ["H", "2a", 0.3445, 0.301, 0.2619], ["H", "2a", 0.3506, 0.6742, 0.2889], ["H", "2a", 0.4556, 0.1652, 0.1713], ["O", "2a", 0.1833, 0.5241, 0.7013], ["O", "2a", 0.2763, 0.6473, 0.4988], ["O", "2a", 0.4857, 0.6582, 0.6604], ["I", "2a", 0.406, 0.2123, 0.8647]], "relaxed_in": "r²SCAN+rVV10", "starting_structure": "a measured one from the Crystallography Open Database"}, "ground_state": {"method": "r²SCAN+rVV10", "program": "our DFT code", "energy_above_hull_meV_per_atom": 193, "magnetic_order": "none"}, "notes_on_the_results": {"notes": ["The basins leave out 3% of the cell, where the density is under 0.001 electrons per bohr³.", "The remaining notes are on the crystal's structure and ground state.", "In our tests on crystals of molecules, so narrow a gap in r²SCAN+rVV10 was typically 25 to 40% narrower than HSE06's, which may itself be too narrow."]}, "run_times": {"this_property": ["Our DFT code, r²SCAN+rVV10 single point with Bader charges (78 atoms, 48 k-points): 66 s on 16 vCPUs (Intel Xeon)."]}}